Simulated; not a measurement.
{"formula": "BaCaAu2", "space_group": "Amm2", "property": "optical response and colour of a metal", "method": {"name": "r²SCAN", "program": "dft", "known_error": "In our tests on 21 metals, its reflectance near 633 nm missed the measured one by 4 percentage points in the median, but by 19 to 28 in copper, TiN and AuAl₂, and in an earlier test by 38 in VN."}, "notes": ["The spectrum is that of independent particles, without local fields or spin–orbit coupling. The free electrons' damping isn't calculated, but taken as 0.1 eV. The transitions between bands are smeared by 0.1 eV, and their lifetimes, which would smooth peaks and dips, are left out.", "A reflectance is a flat surface's at normal incidence, and the colour is that of its mirror reflection in daylight. They and ε are means over polarisations. The film is free-standing and has that mean ε, and the sunlight is AM1.5G. The sphere is far smaller than the wavelength, and a value for a range is a mean over photon energy. The dip is the lowest clear local minimum from 390 to 750 nm, and its place is only rough.", "r²SCAN puts the filled d bands of Au too high, so any transitions from them begin too low, in a true metal by some tenths of an eV.", "The lowest plasmon is taken as the first energy at which ε₁ rises through zero with an ε₂ under 2, or under 5 if that zero is sharp. The strongest peak of energy loss can lie far higher."], "values": {"unscreened_plasma_energy_of_free_electrons_eV": 3.79, "least_unscreened_plasma_energy_over_polarisations_eV": 2.95, "polarisation_of_plasmon_and_onset": "along a", "lowest_plasmon_eV": 2.14, "interband_onset_eV": null, "width_of_clear_window_above_plasmon_eV": 0.0, "reflectance_percent": {"450 nm": 34, "550 nm": 32, "633 nm": 51, "650 nm": 52}, "permittivity_at_633_nm": {"ε1": -3.6, "ε2": 6.6}, "dip_in_reflectance": {"wavelength_nm": 520, "reflectance_percent": 31}, "interband_ε2": {"0.5 eV": 42, "0.75 eV": 36, "1 eV": 25, "1.25 eV": 17, "1.5 eV": 11, "2 eV": 6.0, "3 eV": 7.8, "5 eV": 6.1}, "plasmonic_quality_−ε1/ε2_at_633_nm": 0.54, "colour_CIELAB": {"L*": 67, "a*": 14, "b*": 3, "C*": 14}, "sunlight_absorbed_by_an_opaque_piece_percent": 45, "daylight_through_a_10_nm_film_percent": 57, "width_of_hyperbolic_range_eV": 0.0, "absorption_of_a_small_sphere_in_water_um2_per_um3": {"400 to 700 nm": 30, "700 to 1350 nm": 9.5}, "mean_interband_ε2_from_800_to_2500_nm": 26}, "structure": {"cell": {"a": 4.757, "b": 4.248, "c": 11.723}, "sites": [["Ba", "2a", 0, 0, 0], ["Ca", "2b", 0.5, 0, 0.2745], ["Au", "2a", 0, 0, 0.7237], ["Au", "2b", 0.5, 0, 0.5714]], "relaxed_in": "r²SCAN", "starting_structure": "a calculated one from the Alexandria database"}, "ground_state": {"method": "r²SCAN", "program": "dft", "energy_above_hull_meV_per_atom": 47, "magnetic_order": "none"}, "notes_on_the_results": {"notes": ["The free electrons' plasma energy is 3.79 eV (4.4 along a, 3.9 along b and 3.0 along c). The plasmon is given for light polarised along a, where the crystal conducts best. With the transitions between bands, the lowest plasmon lies at 2.14 eV, where that polarisation's ε₁ rises through zero and ε₂, with the free electrons' part, is 3.7. With such a loss a zero counts only if its width is under a fifth of its energy, and this one's width is 0.30 eV. By axis, the lowest plasmons are: 2.14 eV along a, none under 8 eV (a zero at 3.05 eV is too damped) along b and 7.52 eV (a zero at 0.51 eV is too damped) along c.", "Up to 8 eV, the mean ε₂ of the transitions between bands has local peaks of 44 at 0.6 eV, 7.8 at 3.0 eV and 6.4 at 4.8 eV. For light polarised along a, the ε₂ of the transitions between bands is already over 1 at 0.3 eV, the lowest energy that is looked at, so no onset is given. It is over 1 at the plasmon, so no clear window, in which it would stay under 1, opens there.", "At 633 nm, by axis, ε is −3.9 + 4.5i along a, −1.7 + 6.7i along b and −5.2 + 8.8i along c. Depending on the polarisation, it reflects 55% along a, 42% along b and 56% along c, a contrast of 14 points.", "Between 0.5 and 5 eV, a small sphere of it in water absorbs with its most prominent peak at 3.45 eV, where its cross-section for each volume is 53 μm² per μm³ and ε is −2.6 + 5.0i for the polarisation that absorbs most. By 5 eV that cross-section has risen further, to 74. The sphere's plasmon needs ε₁ near −3.5 and a small ε₂.", "From 4.62 eV to 5.96 eV, ε₁ is negative for one polarisation and positive for another, and that is the widest of several such stretches. But to count as hyperbolic it has to be larger in size than ε₂ in both, and no such range is 0.05 eV wide. Within that stretch it comes nearest at 4.92 eV, where ε is −1.1 + 5.3i along a, 1.5 + 7.4i along b and −0.78 + 6.7i along c."]}, "run_times": {"this_property": ["r²SCAN single point with independent-particle optics (4 atoms, 480 k-points, 240-point k-mesh for the optics, 73 bands, k·p interpolation between the k-points): 87 s on 4 vCPUs (Intel Xeon)."]}}